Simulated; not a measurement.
{"formula": "CuRh2O4", "space_group": "I4_1/amd", "property": "vacancy", "of": {"defect": "Cu vacancy", "charge": 0}, "method": {"name": "r²SCAN supercell, relaxed in a fixed cell", "program": "dft", "known_error": "In 25 pure metals the vacancy's energy was 0.3 eV from the measured one on average and up to 1.1 eV off; no alloy or metallic compound was checked, and of magnetic compounds only two oxides, whose O vacancies were 0.3 and 0.9 eV too high."}, "notes": ["It is in a ferromagnetic supercell of 84 atoms that repeats every 10.1 Å.", "In the compound the chemical potential of Cu is at most its element's, and wherever it is lower, the vacancy costs less by as much.", "The remaining notes are on the crystal's structure and ground state.", "A real form can lie above another if it is made at high pressure or temperature. DFT can also misrank two forms, as r²SCAN puts rutile above anatase, and hcp Co above bcc.", "r²SCAN binds monovalent Cu in oxides too weakly against divalent Cu and the metal, by about 0.1 eV for each Cu atom in our test against measurement. So it makes Cu₂O unstable against CuO and Cu, though the real one is stable.", "Without a U, r²SCAN can turn an insulating oxide or halide with moments into a metal.", "r²SCAN can give a metal moments that are too large, or that the real one lacks, and can choose the wrong order."], "caution": "The crystal's structure or ground state is in some doubt; see the notes after the results.", "values": {"formation_energy_with_its_atom_put_in_its_element_eV": 1.54, "the_same_with_no_atom_moved_eV": 1.94, "element_as": "fcc Cu (space group Fm-3m)", "change_of_net_moment_muB": 1.0}, "structure": {"origin_choice": 2, "cell": {"a": 6.155, "c": 8.045}, "sites": [["Cu", "4a", 0, 0.75, 0.125], ["Rh", "8d", 0, 0, 0.5], ["O", "16h", 0, 0.0326, 0.2473]], "relaxed_in": "r²SCAN", "starting_structure": "a calculated one from the Materials Project"}, "ground_state": {"method": "r²SCAN", "program": "dft", "energy_above_hull_meV_per_atom": 19, "magnetic_order": "ferromagnetic"}, "notes_on_the_results": {"notes": ["Relaxing moves the nearest atoms: 4 O by 0.13 Å outwards.", "A learned potential (PET-OMat) gave DFT its first guess, and found no other low minimum by pushing the atoms around this vacancy.", "The remaining notes are on the crystal's structure and ground state.", "The crystal's relaxation began in space group Fd-3m with 14 atoms in the primitive cell, and didn't keep that symmetry.", "The crystal lies 19 meV per atom above another structure of this formula, one built by analogy with a form of NaRh₂O₄, in space group Pnma."]}, "run_times": {"this_property": ["The learned potential PET-OMat, relaxations of a supercell with a vacancy (83 atoms, 1 defect position): 64 s on 16 vCPUs (Intel Xeon).", "r²SCAN relaxation in a fixed cell, 2 runs (3×3×3 k-mesh, spin-polarised, 4 steps): 81 s (84 atoms) and 3.6 min (83 atoms) on 16 vCPUs.", "r²SCAN single point, 3 runs (spin-polarised): from 21 s (14 atoms, 1,152 k-points) to 5.7 min (83 atoms, 192 k-points) on 16 vCPUs, summing to 9.1 min.", "r²SCAN single point (14 atoms, 162 k-points, spin-polarised): 45 s on 4 vCPUs (Intel Xeon).", "Together these used 4.1 vCPU-hours.", "Its runs, timed or not, include those on the perfect crystal, but not any shared ones behind its element's energy."]}}